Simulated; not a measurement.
{"formula": "La5AsTe5", "space_group": "C2/m", "property": "electric field gradients and quadrupole couplings", "method": {"name": "r²SCAN+rVV10", "program": "dft", "known_error": "In our tests on 74 crystals, 83 quadrupole couplings of various elements lay typically 10% from the measured ones, and within 25% four times in five, though small ones can be far off."}, "notes": ["The gradients are for atoms at rest. Vzz is the tensor's principal value of largest size. A coupling is the size of eQVzz/h, for the isotope's tabulated quadrupole moment Q (Stone, IAEA, INDC(NDS)-0833, 2021). A site's number counts its element's sites in the structure's order.", "Spin–orbit coupling is left out, which can move the gradients at and beside Te. In our tests it moved some heavy elements' by next to nothing, and Bi's in Bi₂Se₃ by over half."], "caution": "Some of these results are doubtful; see the notes after them.", "values": {"sites": {"La1": {"Vzz_1e21_V_per_m2": -1.87, "asymmetry": 0.17, "isotope": "139La", "quadrupole_coupling_size_MHz": 9.3, "highest_NQR_line_MHz": 1.99}, "La2": {"Vzz_1e21_V_per_m2": -1.6, "asymmetry": 0.46, "isotope": "139La", "quadrupole_coupling_size_MHz": 7.99, "highest_NQR_line_MHz": 1.67}, "La3": {"Vzz_1e21_V_per_m2": 2.82, "asymmetry": 0.58, "isotope": "139La", "quadrupole_coupling_size_MHz": 14.0, "highest_NQR_line_MHz": 2.9}, "As": {"Vzz_1e21_V_per_m2": 3.66, "asymmetry": 0.09, "Vzz_axis": "along b (towards a neighbouring La)", "isotope": "75As", "quadrupole_coupling_size_MHz": 27.5, "highest_NQR_line_MHz": 13.8}, "Te1": {"Vzz_1e21_V_per_m2": -2.63, "asymmetry": 0.55}, "Te2": {"Vzz_1e21_V_per_m2": 1.32, "asymmetry": 0.87}, "Te3": {"Vzz_1e21_V_per_m2": -1.01, "asymmetry": 0.01}}}, "structure": {"cell": {"a": 14.337, "b": 6.398, "c": 9, "beta": 108.57}, "sites": [["La", "2a", 0, 0, 0], ["La", "4i", 0.3415, 0, 0.6775], ["La", "4i", 0.3424, 0, 0.1629], ["As", "2b", 0, 0.5, 0], ["Te", "2d", 0, 0.5, 0.5], ["Te", "4i", 0.1696, 0, 0.3358], ["Te", "4i", 0.1646, 0, 0.827]], "relaxed_in": "r²SCAN+rVV10", "starting_structure": "a guess, made by putting other elements into a known structure and scaling its cell"}, "ground_state": {"method": "r²SCAN+rVV10", "program": "dft", "energy_above_hull_meV_per_atom": 39, "magnetic_order": "none"}, "notes_on_the_results": {"notes": ["By Löwdin's projections, As's p orbital along the axis of Vzz holds 1.31 electrons, and the two across it 1.33 each on average. These counts move charge from anions to cations, so they compare only between sites with like neighbours, and to about 0.03 electron. In our tests an imbalance of under 0.2 electron followed the gradient poorly.", "At La1, La2, La3, Te1, Te2 and Te3, a coarser mesh of k-points may change the gradient by up to a quarter, or by 0.04 × 10²¹ V/m² where it is small.", "Where the asymmetry is near 1, Vzz's sign and axis say little."]}, "run_times": {"this_property": ["r²SCAN+rVV10 single point with electric field gradients, 2 runs (11 atoms): 21 s (240 k-points) and 32 s (480 k-points) on 16 vCPUs (AMD EPYC).", "r²SCAN+rVV10 single point (11 atoms, 240 k-points): 30 s on 16 vCPUs (AMD EPYC).", "Together these used 22 vCPU-minutes."]}}